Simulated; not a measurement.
{"formula": "NiSi2", "space_group": "Cmce", "property": "orbital make-up of the electronic states", "method": {"name": "r²SCAN, with Löwdin's projections of the states", "program": "our DFT code", "known_error": "In our tests on 61 crystals, our DFT code and VASP agreed within 0.05 eV on a centre and 1 point on a share nine times in ten, but another choice of orbitals often changes a share by 10 to 60% of itself, and typically moves a centre by 0.1 eV, or by 0.3 for an early metal's d and 0.7 for a metal's p."}, "notes": ["Our DFT code projects the states on free atoms' orbitals, made orthogonal by Löwdin's method, and our own script averages over energy, so counts and shares are approximate.", "A shell's centre is the mean energy of the middle 80% of its filled states, over all its element's atoms, and its marks are the means around their 10% and 90% points. Its count includes its share of the bonds, so a formally empty shell has one too.", "Energies are from the Fermi level, and states are counted down to −12 eV, or −17 for Si 3p. A shell may have gaps between its marks, so its centre is a mean and needn't be a level. Weight in a distant band can pull a mark far out, and the centre too.", "Densities of states are of both spins, and are converged to about 5%, except beside narrow peaks and in dips. Those at the Fermi level are averaged over about 0.1 eV, so beside a steep edge they take in its tail.", "The rest of the states lies in shells that aren't named, such as most elements' outer s, or in no orbital, as between the atoms. Most metals' empty p shells aren't projected on, so their neighbours' counts and shares take in part of that weight."], "structure": {"cell": {"a": 10.132, "b": 5.471, "c": 5.469}, "sites": [["Ni", "8d", 0.1206, 0, 0], ["Si", "8e", 0.25, 0.2435, 0.25], ["Si", "8f", 0, 0.1545, 0.344]], "relaxed_in": "r²SCAN", "starting_structure": "a calculated one from the Alexandria database"}, "values": {"filled_shells": {"Ni 3d": {"electrons_per_atom": 8.9, "centre_eV": -3.8, "lower_mark_eV": -5.8, "upper_mark_eV": -2.3}, "Si 3p": {"electrons_per_atom": 2.8, "centre_eV": -5.47, "lower_mark_eV": -10.7, "upper_mark_eV": -1.8}}, "states_at_the_fermi_level_per_eV_per_atom": 0.31, "mean_states_per_eV_per_atom_in_ranges_from_the_fermi_level": {"−1.5 to 0 eV": 0.2, "−0.3 to 0 eV": 0.24, "0 to 0.3 eV": 0.33, "0 to 1.5 eV": 0.39}, "shares_at_the_fermi_level_percent": {"Ni 3d": 38, "Si 3p": 34, "the rest": 28}, "states_at_the_fermi_level_per_eV_per_atom_of_its_element": {"Ni 3d": 0.36, "Si 3p": 0.16}}, "ground_state": {"method": "r²SCAN", "program": "our DFT code", "energy_above_hull_meV_per_atom": 76, "magnetic_order": "none"}, "notes_on_the_results": {"notes": ["Within 1.5 eV of the Fermi level the density of states, per eV and atom and averaged over about 0.1 eV, is highest (0.47) at +0.90 eV. Within 1.5 eV of the Fermi level it is lowest (0.16) at −0.60 eV.", "The remaining notes are on the crystal's structure and ground state.", "The crystal lies 76 meV per atom above another structure of this formula, a measured one (COD 1537763) in space group Fm-3m."]}, "run_times": {"this_property": ["Our DFT code, r²SCAN single point with density of states (12 atoms, 448 k-points, 2,352-point k-mesh for the density of states): 24 s on 16 vCPUs (AMD EPYC)."]}}